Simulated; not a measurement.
{"formula": "TaV5S2", "space_group": "Immm", "property": "electric field gradients and quadrupole couplings", "method": {"name": "r²SCAN", "program": "dft", "known_error": "In our tests on 74 crystals, none a known magnet or with a U, 83 quadrupole couplings lay typically 10% from the measured ones, but small ones can be far off, and in four salts with nearly degenerate d orbitals Fe's Mössbauer splittings were mostly 1.6 to 3 times too large."}, "notes": ["The gradients are for atoms at rest. Vzz is the tensor's principal value of largest size. A coupling is the size of eQVzz/h, for the isotope's tabulated quadrupole moment Q (Stone, IAEA, INDC(NDS)-0833, 2021). A site's number counts its element's sites in the structure's order.", "Spin–orbit coupling is left out, which can move the gradients at and beside Ta. In our tests it moved some heavy elements' by next to nothing, and Bi's in Bi₂Se₃ by over half.", "The gradients are those of the magnetic state, whose order, uneven filling of the orbitals or slight distortion can give a site a gradient or an asymmetry that the structure's symmetry forbids. Where it makes a site's atoms differ, the largest is given. An NQR line leaves out the hyperfine field of that order, which would split it."], "caution": "Some of these results are doubtful; see the notes after them.", "structure": {"cell": {"a": 3.119, "b": 6.133, "c": 11.557}, "sites": [["Ta", "2a", 0, 0, 0], ["V", "2d", 0.5, 0, 0.5], ["V", "8l", 0, 0.2478, 0.3648], ["S", "4j", 0.5, 0, 0.2873]], "relaxed_in": "r²SCAN", "starting_structure": "a calculated one from the Alexandria database"}, "values": {"sites": {"Ta": {"Vzz_1e21_V_per_m2": 15.8, "asymmetry": 0.69, "isotope": "181Ta", "quadrupole_coupling_size_MHz": 1208, "highest_NQR_line_MHz": 246}, "V1": {"Vzz_1e21_V_per_m2": 4.98, "asymmetry": 0.49, "Vzz_axis": "along c (towards a neighbouring S)", "isotope": "51V", "quadrupole_coupling_size_MHz": 6.26, "highest_NQR_line_MHz": 1.31}, "V2": {"Vzz_1e21_V_per_m2": 2.33, "asymmetry": 0.74, "Vzz_axis": "along a", "isotope": "51V", "quadrupole_coupling_size_MHz": 2.93, "highest_NQR_line_MHz": 0.59}, "S": {"Vzz_1e21_V_per_m2": 1.51, "asymmetry": 0.73, "isotope": "33S", "quadrupole_coupling_size_MHz": 2.53, "highest_NQR_line_MHz": 1.37}}}, "ground_state": {"method": "r²SCAN", "program": "dft", "energy_above_hull_meV_per_atom": 146, "magnetic_order": "antiferromagnetic", "kind_of_order_is_decided_in_this_method": false}, "notes_on_the_results": {"notes": ["By Löwdin's projections, V1's d orbitals hold 3.98 electrons, and dxy + dx²−y² − (dxz + dyz)/2 − dz² is +0.10, with z along the axis of Vzz; V2's d orbitals hold 4.10 electrons, and dxy + dx²−y² − (dxz + dyz)/2 − dz² is +0.06, with z along the axis of Vzz. These counts move charge from anions to cations, so they compare only between sites with like neighbours, and to about 0.03 electron. A positive imbalance makes Vzz more positive, but uneven p orbitals, which aren't counted, often outweigh it.", "At Ta and S, a coarser mesh of k-points may change the gradient by up to a quarter, or by 0.04 × 10²¹ V/m² where it is small.", "The remaining notes are on the crystal's structure and ground state.", "The magnetic order is undecided, since the lowest states are too close to rank with confidence. DFT often gives a metal weak moments that the real one lacks, so this one's may not be real."]}, "run_times": {"this_property": ["r²SCAN single point with electric field gradients, 2 runs (8 atoms, spin-polarised): 77 s (1,728 k-points) and 3.6 min (3,645 k-points) on 16 vCPUs.", "r²SCAN single point (8 atoms, 960 k-points, spin-polarised): 70 s on 16 vCPUs (Intel Xeon).", "Together these used 96 vCPU-minutes."]}}